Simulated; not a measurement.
{"material": "amorphous SiO₂/largely crystalline HfO₂ with an oxide layer of 50% Ac and 50% P", "family": "dipole layers between amorphous silica and largely crystalline hafnia", "design": {"dopant": "P", "codopant": "Ac", "share": 50}, "added_cations_1e14_per_cm2": {"Ac": 3.63, "P": 3.63}, "method": "Learned potentials made this structure. NEP89 quenched the two films, and PET-MAD relaxed them, and then, with every mass set to 25 u, melted the middle of the stack at 5000 K, held it at 3200 K for 4.5 ps, cooled it to 1400 K in 9 ps and then to 100 K, and relaxed it. r²SCAN at 500 eV (PAW, Γ point, dipole correction) then relaxed it for up to 12 steps, towards 0.12 eV/Å. Atoms tagged 0 stayed where the potentials put them, and those tagged 2 moved as one body. The undoped stacks' and crystalline oxides' values were calculated beforehand in the DFT code, with the same PAW files. A threshold shift is the vacuum step of a blank, which is the same stack with a layer of HfO₂, less this stack's. In trials with P alone, no chain of bonds joined the silica to the hafnia in 3 of 16 cells. The shift of such a cell is that of two separate faces with the oxide between them, and not of a bonded gate stack.", "check_against_measurements": "This method missed its check: for six elements, differences between mean shifts were 0.32 V off, where 0.25 was allowed and predicting no change gives 0.44. That supports a large change's direction, and not its size. The other quantities are unchecked. No measured shift was compared for Ac. No measured shift was compared for P.", "limits": "There is no silicon channel, gate metal or fixed charge, and the layer was put at the interface by hand. The potentials have no explicit long-range electrostatics. PET-MAD's energies favour large dipoles more than r²SCAN's do, so it probably exaggerates differences between layers. The slab's free faces can set its gap. The melt's height is fixed by an assumed volume for each oxide, which the added thickness mostly repeats.", "note": "This is one small glass. Its step scatters from glass to glass by 0.6 to 1.2 V, depending on the layer, so only the mean of many is a prediction. A state's shares are as the DFT code divides it among the atoms, and another division would give other shares.", "zero_of_the_shifts": "The blank only adds HfO₂ to HfO₂, which should shift nothing, yet its vacuum step lies 0.26 ± 0.05 V from that of the stack with no layer, for an unknown cause. So the zero of these shifts is unsure by about that much, and those from the blank were mostly more negative than the measured ones.", "threshold_shift_of_all_cells_V": {"mean": -0.328, "standard_error": 0.091, "cells": 127, "mean_from_the_stack_with_no_layer": -0.067}, "r2SCAN": {"vacuum_step_hafnia_less_silica_eV": -1.351, "slab_gap_eV": 4.332, "highest_filled_state_shares": {"O": 0.96, "Si": 0.0, "Hf": 0.04, "P": 0.0, "Ac": 0.0}, "lowest_empty_state_shares": {"O": 0.38, "Si": 0.0, "Hf": 0.62, "P": 0.0, "Ac": 0.0}, "threshold_shift_V": -0.014, "largest_force_left_eV_per_angstrom": 0.074, "dopants": {"Ac": {"effective_coordination_number": 6.14, "oxygen_bond_angstrom": 2.559, "share_of_its_oxygens_on_Si": 0.4, "share_of_its_oxygens_on_Hf": 0.45}, "P": {"effective_coordination_number": 3.89, "oxygen_bond_angstrom": 1.531, "share_of_its_oxygens_on_Si": 0.2, "share_of_its_oxygens_on_Hf": 0.47}}, "Si_O_Si_bridges": 43, "oxygens_on_one_Si": 10, "O_O_bonds": 0}, "structure_from_the_learned_potentials": {"cell_angstrom": [10.5, 10.5, 30.0], "elements": "O O O O O Si Si O Si Si Si Si O O O O O O Si O O O Si O Si Si O Si Si O O O O O O Si O O O O Si O O O O Si Si Si O O O Si Si Si O O O O O O O Si O O O Si O O Si Si O O Hf O O O Hf Hf O O O O Hf O O Hf O O Hf O Hf O O O Hf O O O O O Hf Hf O O O O O O O Hf O O O O O O O Hf Hf Hf Hf O O O O O Hf O O Hf Hf O O Hf Hf O O Hf Hf O Hf Hf O O P O O O O O O O O Ac O O Ac P O P O O O O Ac P Ac O", "tags": "000111011101001011000011101100111010001100010100101011000010011110001111122112112121112111222211122221122222211211121122211122222212112112111221111111111111111111111111", "positions_angstrom": [[0.65, 7.372, 8.542], [7.923, 1.244, 8.77], [8.606, 9.774, 5.757], [10.196, 3.679, 12.544], [2.203, 8.237, 12.566], [7.506, 7.095, 9.884], [7.054, 9.508, 6.2], [5.865, 4.224, 12.346], [8.047, 2.862, 9.128], [6.241, 4.669, 10.864], [3.577, 5.791, 7.132], [3.104, 9.513, 12.266], [9.646, 9.429, 8.065], [1.666, 3.479, 5.205], [8.959, 7.771, 10.066], [0.365, 2.667, 7.303], [3.03, 3.73, 10.782], [0.525, 6.202, 12.543], [6.63, 6.561, 6.935], [2.725, 1.775, 6.827], [2.504, 6.864, 6.533], [7.392, 6.573, 8.38], [9.972, 5.889, 15.976], [0.47, 1.455, 11.197], [7.254, 0.807, 12.701], [6.426, 0.661, 8.508], [5.559, 0.253, 9.831], [9.758, 2.488, 11.532], [10.016, 9.482, 6.497], [9.395, 3.806, 5.433], [9.32, 3.087, 10.099], [7.4, 5.831, 10.881], [4.64, 9.219, 11.875], [0.58, 0.2, 6.314], [7.14, 10.019, 11.729], [1.262, 1.297, 7.317], [8.175, 3.65, 7.746], [7.003, 2.709, 5.506], [6.752, 3.381, 9.962], [4.988, 5.342, 10.084], [0.353, 3.848, 6.157], [1.536, 0.612, 8.745], [5.041, 6.431, 7.224], [2.582, 0.04, 11.124], [3.737, 4.37, 6.387], [2.085, 6.622, 12.378], [5.783, 1.675, 5.816], [3.136, 2.977, 5.822], [8.518, 1.726, 12.266], [4.432, 2.27, 5.088], [5.188, 6.451, 18.92], [7.929, 3.869, 6.159], [3.366, 5.128, 10.084], [1.198, 0.3, 10.302], [6.676, 9.743, 7.773], [6.801, 7.912, 6.03], [5.627, 1.62, 7.45], [6.175, 0.134, 5.374], [2.985, 5.858, 13.49], [0.434, 5.36, 6.773], [0.163, 8.031, 6.08], [10.166, 8.456, 9.25], [0.39, 9.403, 10.351], [5.946, 1.627, 13.026], [8.562, 5.649, 13.556], [0.928, 6.899, 6.986], [2.892, 5.455, 8.564], [7.207, 5.324, 6.048], [5.87, 9.522, 10.857], [10.071, 5.131, 13.301], [0.15, 4.94, 14.844], [2.651, 6.341, 10.915], [6.612, 2.976, 19.041], [1.549, 0.17, 22.899], [10.293, 8.275, 24.909], [7.193, 9.362, 20.294], [4.082, 5.686, 15.122], [3.296, 1.587, 23.382], [3.411, 6.473, 21.082], [8.625, 10.355, 18.502], [6.797, 0.217, 24.854], [8.652, 2.358, 19.351], [10.294, 6.835, 23.385], [1.812, 8.584, 19.919], [6.035, 6.067, 15.198], [8.525, 7.751, 20.702], [5.044, 7.95, 23.095], [9.869, 9.397, 20.752], [8.514, 0.482, 20.54], [0.991, 0.742, 18.986], [5.045, 9.423, 24.484], [8.556, 5.421, 22.899], [3.295, 0.218, 24.855], [8.542, 7.947, 23.097], [0.147, 2.536, 19.379], [3.154, 1.003, 21.122], [3.555, 10.326, 16.074], [6.791, 8.276, 24.912], [5.045, 2.701, 23.092], [6.797, 5.466, 24.854], [5.046, 4.173, 24.482], [1.339, 10.332, 20.772], [6.462, 3.992, 17.367], [10.298, 5.466, 24.859], [3.296, 5.468, 24.857], [3.296, 8.277, 24.909], [8.556, 0.17, 22.899], [1.548, 5.42, 22.9], [10.298, 0.215, 24.857], [1.415, 5.735, 20.862], [4.098, 7.936, 15.415], [8.546, 2.698, 23.097], [7.074, 7.938, 17.074], [10.296, 6.751, 21.254], [9.844, 7.449, 15.614], [1.545, 7.948, 23.098], [4.574, 3.865, 14.72], [3.574, 7.792, 19.297], [3.294, 6.838, 23.384], [6.793, 6.837, 23.385], [1.546, 9.423, 24.484], [8.526, 5.373, 16.477], [10.357, 1.411, 21.177], [5.846, 0.933, 18.918], [5.05, 0.174, 22.899], [10.297, 3.026, 24.906], [8.546, 9.422, 24.484], [6.794, 3.027, 24.908], [1.548, 2.698, 23.095], [1.548, 4.172, 24.484], [6.789, 9.662, 18.174], [3.298, 3.026, 24.908], [6.814, 1.425, 21.27], [5.421, 5.431, 20.694], [6.795, 1.588, 23.383], [0.784, 3.969, 20.53], [5.071, 3.545, 20.177], [8.549, 4.172, 24.483], [5.025, 0.421, 20.761], [7.189, 4.875, 19.666], [7.12, 5.971, 17.932], [10.297, 1.585, 23.382], [5.047, 5.423, 22.898], [2.225, 5.799, 18.927], [2.429, 0.363, 15.016], [2.511, 8.278, 17.334], [0.531, 5.954, 17.243], [6.707, 0.223, 16.37], [9.024, 9.948, 15.891], [4.516, 9.104, 20.325], [6.808, 6.824, 21.324], [2.85, 5.157, 16.648], [3.094, 10.408, 13.638], [6.998, 3.866, 14.666], [1.206, 3.655, 17.898], [1.192, 10.129, 15.403], [7.642, 7.787, 14.724], [3.73, 8.835, 16.563], [8.364, 1.928, 15.505], [7.977, 0.486, 15.549], [4.726, 8.948, 17.726], [8.637, 7.082, 18.896], [2.477, 1.844, 14.938], [7.633, 10.46, 14.076], [3.801, 2.734, 12.774], [1.735, 5.055, 17.66], [0.027, 9.082, 17.515], [6.308, 8.147, 10.177]]}, "structure_after_r2SCAN": {"cell_angstrom": [10.5, 10.5, 30.0], "elements": "O O O O O Si Si O Si Si Si Si O O O O O O Si O O O Si O Si Si O Si Si O O O O O O Si O O O O Si O O O O Si Si Si O O O Si Si Si O O O O O O O Si O O O Si O O Si Si O O Hf O O O Hf Hf O O O O Hf O O Hf O O Hf O Hf O O O Hf O O O O O Hf Hf O O O O O O O Hf O O O O O O O Hf Hf Hf Hf O O O O O Hf O O Hf Hf O O Hf Hf O O Hf Hf O Hf Hf O O P O O O O O O O O Ac O O Ac P O P O O O O Ac P Ac O", "tags": "000111011101001011000011101100111010001100010100101011000010011110001111122112112121112111222211122221122222211211121122211122222212112112111221111111111111111111111111", "positions_angstrom": [[0.65, 7.372, 8.542], [7.923, 1.244, 8.77], [8.606, 9.774, 5.757], [10.504, 3.674, 12.414], [2.433, 8.278, 12.692], [7.55, 7.109, 9.876], [7.054, 9.508, 6.2], [5.959, 4.289, 12.328], [8.123, 2.845, 9.128], [6.33, 4.671, 10.835], [3.577, 5.791, 7.132], [3.27, 9.573, 12.297], [9.646, 9.429, 8.065], [1.666, 3.479, 5.205], [8.993, 7.792, 10.076], [0.365, 2.667, 7.303], [3.077, 3.868, 10.87], [0.886, 6.17, 12.474], [6.63, 6.561, 6.935], [2.725, 1.775, 6.827], [2.504, 6.864, 6.533], [7.392, 6.573, 8.38], [10.487, 5.815, 15.886], [0.58, 1.396, 11.187], [7.478, 0.849, 12.725], [6.426, 0.661, 8.508], [5.57, 0.27, 9.831], [9.934, 2.5, 11.464], [10.016, 9.482, 6.497], [9.395, 3.806, 5.433], [9.457, 3.046, 10.02], [7.477, 5.839, 10.856], [4.812, 9.288, 11.936], [0.58, 0.2, 6.314], [7.284, 10.154, 11.651], [1.262, 1.297, 7.317], [8.175, 3.65, 7.746], [7.003, 2.709, 5.506], [6.873, 3.346, 10.02], [5.107, 5.269, 9.952], [0.353, 3.848, 6.157], [1.536, 0.612, 8.745], [5.041, 6.431, 7.224], [2.698, -0.023, 11.081], [3.737, 4.37, 6.387], [2.425, 6.673, 12.379], [5.783, 1.675, 5.816], [3.136, 2.977, 5.822], [8.685, 1.838, 12.27], [4.432, 2.27, 5.088], [5.8, 6.372, 18.866], [7.929, 3.869, 6.159], [3.475, 5.187, 10.073], [1.297, 0.248, 10.302], [6.676, 9.743, 7.773], [6.801, 7.912, 6.03], [5.627, 1.62, 7.45], [6.175, 0.134, 5.374], [3.364, 5.886, 13.442], [0.434, 5.36, 6.773], [0.163, 8.031, 6.08], [10.195, 8.467, 9.253], [0.475, 9.362, 10.349], [6.22, 1.669, 13.201], [8.947, 5.601, 13.509], [0.928, 6.899, 6.986], [2.892, 5.455, 8.564], [7.207, 5.324, 6.048], [5.989, 9.586, 10.872], [10.443, 5.09, 13.22], [0.593, 4.846, 14.73], [2.988, 6.527, 10.887], [7.278, 2.924, 19.015], [2.248, 0.061, 22.863], [10.993, 8.166, 24.873], [7.891, 9.29, 20.271], [4.546, 5.744, 15.044], [3.996, 1.478, 23.347], [4.104, 6.39, 21.032], [9.193, 10.323, 18.42], [7.497, 0.108, 24.818], [9.34, 2.301, 19.315], [10.994, 6.726, 23.35], [2.545, 8.509, 19.963], [6.494, 6.055, 15.279], [9.208, 7.67, 20.654], [5.744, 7.841, 23.06], [10.559, 9.327, 20.638], [9.198, 0.409, 20.455], [1.678, 0.703, 18.962], [5.745, 9.314, 24.448], [9.256, 5.313, 22.864], [3.995, 0.109, 24.82], [9.242, 7.839, 23.062], [0.833, 2.481, 19.358], [3.852, 0.904, 21.108], [4.048, 10.35, 15.989], [7.491, 8.167, 24.876], [5.744, 2.592, 23.056], [7.496, 5.357, 24.819], [5.745, 4.064, 24.447], [2.016, 10.266, 20.718], [7.05, 3.9, 17.345], [10.998, 5.358, 24.823], [3.995, 5.359, 24.821], [3.996, 8.169, 24.874], [9.256, 0.061, 22.864], [2.247, 5.311, 22.864], [10.997, 0.107, 24.821], [2.106, 5.668, 20.83], [4.566, 7.996, 15.264], [9.245, 2.59, 23.061], [7.696, 7.88, 17.111], [10.979, 6.668, 21.223], [10.391, 7.366, 15.504], [2.244, 7.839, 23.063], [4.956, 3.9, 14.765], [4.226, 7.746, 19.182], [3.993, 6.729, 23.349], [7.492, 6.728, 23.35], [2.245, 9.314, 24.449], [9.045, 5.321, 16.4], [11.036, 1.337, 21.156], [6.484, 0.9, 18.907], [5.75, 0.065, 22.863], [10.997, 2.917, 24.871], [9.245, 9.313, 24.449], [7.493, 2.918, 24.872], [2.248, 2.59, 23.06], [2.247, 4.063, 24.448], [7.342, 9.6, 18.156], [3.997, 2.917, 24.873], [7.515, 1.343, 21.241], [6.077, 5.369, 20.653], [7.494, 1.48, 23.348], [1.518, 3.889, 20.517], [5.744, 3.485, 20.176], [9.248, 4.063, 24.448], [5.719, 0.347, 20.73], [7.842, 4.816, 19.608], [7.713, 5.916, 17.876], [10.996, 1.476, 23.347], [5.746, 5.314, 22.862], [2.76, 5.81, 18.862], [2.825, 0.435, 15.078], [3.072, 8.272, 17.281], [1.032, 5.867, 17.172], [7.235, 0.117, 16.342], [9.505, 9.846, 15.731], [5.293, 9.052, 20.117], [7.5, 6.734, 21.292], [3.38, 5.226, 16.595], [3.293, 10.578, 13.593], [7.376, 3.786, 14.663], [1.827, 3.626, 17.862], [1.641, 10.15, 15.507], [8.133, 7.738, 14.668], [4.243, 8.855, 16.455], [8.842, 1.846, 15.412], [8.46, 0.404, 15.457], [5.3, 8.929, 17.564], [9.288, 6.987, 18.867], [2.854, 1.913, 15.096], [8.011, 10.416, 13.99], [4.004, 2.836, 12.853], [2.28, 5.046, 17.604], [0.521, 8.965, 17.44], [6.39, 8.187, 10.214]]}, "run_times": ["melt and quench of 2 cells with the learned potential PET-MAD, 64 runs (168 atoms): 2,144 to 7,727 s each on 4 vCPUs (AMD EPYC, Intel Xeon).", "r²SCAN relaxation, 127 runs (168 atoms): 392 to 2,006 s each on 16 vCPUs (AMD EPYC, Intel Xeon).", "HSE06 single point, 4 runs (168 atoms): 931 to 1,715 s each on 16 vCPUs (AMD EPYC, Intel Xeon)."]}